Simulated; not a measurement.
{"formula": "Ca8Pd3Pt2", "space_group": "Cmmm", "property": "optical response and colour of a metal", "method": {"name": "r²SCAN", "program": "dft", "known_error": "In our tests on 21 metals, its reflectance near 633 nm missed the measured one by 4 percentage points in the median, but by 19 to 28 in copper, TiN and AuAl₂, and in an earlier test by 38 in VN."}, "notes": ["The spectrum is that of independent particles, without local fields or spin–orbit coupling. The free electrons' damping isn't calculated, but taken as 0.1 eV. The transitions between bands are smeared by 0.1 eV, and their lifetimes, which would smooth peaks and dips, are left out.", "A reflectance is a flat surface's at normal incidence, and the colour is that of its mirror reflection in daylight. They and ε are means over polarisations. The film is free-standing and has that mean ε, and the sunlight is AM1.5G. The sphere is far smaller than the wavelength, and a value for a range is a mean over photon energy.", "The lowest plasmon is taken as the first energy at which ε₁ rises through zero with an ε₂ under 2, or under 5 if that zero is sharp. The strongest peak of energy loss can lie far higher. Over 8 eV ε₁ often grazes zero, so the plasmon can be many eV wide, and another zero could have counted. Its energy hasn't been tested against measurement."], "structure": {"cell": {"a": 9.863, "b": 13.97, "c": 4.924}, "sites": [["Ca", "4i", 0, 0.1261, 0], ["Ca", "4i", 0, 0.3736, 0], ["Ca", "8q", 0.2497, 0.1261, 0.5], ["Pd", "2c", 0.5, 0, 0.5], ["Pd", "4g", 0.2554, 0, 0], ["Pt", "4j", 0, 0.2507, 0.5]], "relaxed_in": "r²SCAN", "starting_structure": "a calculated one from the Alexandria database"}, "values": {"unscreened_plasma_energy_of_free_electrons_eV": 2.53, "least_unscreened_plasma_energy_over_polarisations_eV": 2.3, "polarisation_of_plasmon_and_onset": "along c", "lowest_plasmon_eV": 9.56, "interband_onset_eV": null, "reflectance_percent": {"450 nm": 53, "550 nm": 63, "633 nm": 64, "650 nm": 65}, "permittivity_at_633_nm": {"ε1": -9.2, "ε2": 13}, "interband_ε2": {"0.5 eV": 29, "0.75 eV": 34, "1 eV": 35, "1.25 eV": 35, "1.5 eV": 27, "2 eV": 12, "3 eV": 4.1, "5 eV": 3.9}, "plasmonic_quality_−ε1/ε2_at_633_nm": 0.7, "colour_CIELAB": {"L*": 83, "a*": -3, "b*": 9, "C*": 9}, "sunlight_absorbed_by_an_opaque_piece_percent": 40, "daylight_through_a_10_nm_film_percent": 38, "width_of_hyperbolic_range_eV": 0.0, "absorption_of_a_small_sphere_in_water_um2_per_um3": {"400 to 700 nm": 39, "700 to 1350 nm": 4.9}, "mean_interband_ε2_from_800_to_2500_nm": 33}, "ground_state": {"method": "r²SCAN", "program": "dft", "energy_above_hull_meV_per_atom": 36, "magnetic_order": "none"}, "notes_on_the_results": {"notes": ["The free electrons' plasma energy is 2.53 eV (2.6 along a, 2.3 along b and 2.7 along c). The plasmon is given for light polarised along c, where the crystal conducts best. That polarisation's ε₁ first rises through zero at 0.48 eV, but with an ε₂ of 34 that is too damped to count as a plasmon. The lowest zero that is sharp, or has little loss, is the plasmon at 9.56 eV. By axis, the lowest plasmons are: none under 8 eV (a zero at 0.47 eV is too damped) along a, 4.58 eV (a zero at 0.49 eV is too damped) along b and none under 8 eV (a zero at 0.48 eV is too damped) along c.", "Up to 8 eV, the mean ε₂ of the transitions between bands has local peaks of 36 at 0.9 eV, 5.0 at 4.0 eV and 4.8 at 6.6 eV. For light polarised along c, the ε₂ of the transitions between bands is already over 1 at 0.3 eV, the lowest energy that is looked at, so no onset is given. A clear window, in which it stays under 1 just above the plasmon, is looked for only where the plasmon lies under 5 eV.", "At 633 nm, depending on the polarisation, it reflects 66% along a, 62% along b and 66% along c, a contrast of 4 points.", "Between 0.5 and 5 eV, a small sphere of it in water absorbs with its most prominent peak at 3.12 eV, where its cross-section for each volume is 73 μm² per μm³ and ε is −2.4 + 3.8i for the polarisation that absorbs most. The sphere's plasmon needs ε₁ near −3.5 and a small ε₂.", "From 5.85 eV to 6.05 eV, ε₁ is negative for one polarisation and positive for another, and that is the widest of several such stretches. But to count as hyperbolic it has to be larger in size than ε₂ in both, and no such range is 0.05 eV wide. Within that stretch it comes nearest at 5.97 eV, where ε is 0.17 + 4.5i along a, 0.25 + 4.6i along b and −0.23 + 4.4i along c."]}, "run_times": {"this_property": ["r²SCAN single point with independent-particle optics (13 atoms, 225 k-points, 246 bands, k·p interpolation between the k-points): 4.6 min on 4 vCPUs (AMD EPYC)."]}}